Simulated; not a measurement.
{"formula": "AgZn3InS5", "space_group": "P1", "property": "point defect", "of": {"defect": "Al on Zn's site", "site": ["Zn", "1a", 0.4951, 0.9396, 0.7926]}, "method": {"name": "DD-RSH-CAM supercell at one k-point, with the atoms held where r²SCAN left them after a search in PBEsol, and corrected for its size", "program": "VASP 6.6.1, with our DFT code for the band gap and the permittivities, and pydefect 0.10.1 for the correction", "known_error": "Seventeen donors' levels were 0.19 eV from measured ones on average, but the six deeper than 0.1 eV were 0.4 off and the worst 1.7."}, "notes": ["Only the nearest neighbours are listed, so longer bonds may be left out.", "A shallow level's depth isn't the hybrid's own, since the model takes its mass and permittivity from the study in r²SCAN.", "The remaining notes are on the crystal's structure and ground state.", "r²SCAN puts Cu's and Ag's filled d levels too high, so such a compound's gap is typically 0.6 to 1.1 eV too narrow, and can close."], "structure": {"cell": {"a": 6.433, "b": 6.788, "c": 10.397, "alpha": 70.84, "beta": 89.95, "gamma": 89.91}, "sites": [["Ag", "1a", 0, 0, 0], ["Ag", "1a", 0.498, 0.5224, 0.6046], ["Zn", "1a", 0.0013, 0.1942, 0.5921], ["Zn", "1a", 0.4951, 0.9396, 0.7926], ["Zn", "1a", 0.4966, 0.3366, 0.0077], ["Zn", "1a", 0.496, 0.1272, 0.4069], ["Zn", "1a", 0.9893, 0.3921, 0.2111], ["Zn", "1a", 0.9945, 0.8012, 0.4052], ["In", "1a", 0.4966, 0.7371, 0.1987], ["In", "1a", 0.9962, 0.603, 0.803], ["S", "1a", 0.3585, 0.8151, 0.3969], ["S", "1a", 0.3602, 0.1768, 0.5982], ["S", "1a", 0.3605, 0.3867, 0.2072], ["S", "1a", 0.3802, 0.6019, 0.8181], ["S", "1a", 0.3932, 0.0177, 0.9891], ["S", "1a", 0.8579, 0.9498, 0.785], ["S", "1a", 0.8591, 0.3456, 0.0143], ["S", "1a", 0.8622, 0.1266, 0.4004], ["S", "1a", 0.8807, 0.7168, 0.2165], ["S", "1a", 0.8926, 0.5239, 0.596]], "relaxed_in": "r²SCAN", "starting_structure": "a calculated one from the Materials Project"}, "values": {"host_band_gap_eV": 3.03, "stable_charges": [1, 0], "further_charges_may_be_stable": true, "transition_levels": [{"charges": "+1/0", "above_valence_band_eV": 2.99, "below_conduction_band_eV": 0.03, "kind": "shallow donor"}]}, "ground_state": {"method": "r²SCAN", "program": "our DFT code", "energy_above_hull_meV_per_atom": 15, "magnetic_order": "none"}, "notes_on_the_results": {"notes": ["Charges from +1 to −1 were calculated, in a supercell of 80 atoms whose images lie 12.2 Å apart. There, at one mean-value k-point, away from Γ, VASP relaxed twelve defect structures with PBEsol, and then, with r²SCAN, the best at each charge that the defect held. A relaxation stops, often at its first step in the second functional, once it is predicted to gain under 4 meV more in the first or 8 meV in the second, and that gain is counted. One that runs out of steps may have up to 50 meV left. The size correction (after Kumagai and Oba) uses a static permittivity of 8.7 to 9.1 by axis. Of three sites it is on the one that is lowest at a charge of +1, by 0.02 and 0.18 eV in PBEsol. Its other charges were started only there, and on another site its levels may differ. Of the six sites that Zn has, only three were calculated.", "VASP then ran DD-RSH-CAM on three of the defect's structures and on the perfect cell, with the atoms held. Those are the states that were stable in r²SCAN or might become so, and the hybrid hasn't tested any other charge. The valence-band top is the perfect cell's highest level, moved by r²SCAN's step from its k-point to the true top, and the gap of 3.0 eV is DD-RSH-CAM's by our DFT code. DD-RSH-CAM's share of exact exchange falls from 100% at short range to 17% at long range, which is the inverse of the crystal's electronic permittivity, and is half way between at 0.4 Å.", "As the Fermi level rises through the gap, the defect's charge goes from +1 to 0. (+1/0) is shallow: no deeper state of its electron was found, and a hydrogen-like model with a calculated band mass of 0.2 free-electron masses binds it by roughly 0.034 eV. No negative state was found to be stable in the gap (but no starting structure put a second electron into the first one's distortion).", "Counting from the valence-band top, the study from r²SCAN's energies, in HSE06's gap of 2.4 eV, has (+1/0) at 2.34 eV. That puts (+1/0) 0.07 eV below HSE06's conduction-band bottom. That study's energy at a charge of 0 isn't plain r²SCAN's, whose self-interaction tends to spread a carrier. The trapped electron's energy is taken from its orbital, as calculated in the same structure without that carrier. Not all of that study's levels are settled.", "At a charge of +1, it has 4 S at 2.24 to 2.29 Å, where Zn had 4 S at 2.30 to 2.36 Å.", "At a charge of −1 the extra electrons spread widely from each of the search's usual starting structures that settled in PBEsol, whose conduction band lies too low. So three distorted starting structures were relaxed again at a k-point where that band lies 0.40 eV higher. The lowest structure that kept those electrons localised was relaxed in r²SCAN at the usual k-point, and kept them there too."]}, "run_times": {"this_property": ["Our DFT code, r²SCAN DFPT permittivity and Born charges with their ground state (20 atoms, 36 k-points, further k-points of its own for the field's response): 1.9 min on 16 vCPUs (AMD EPYC).", "Our DFT code, RPA@r²SCAN dielectric matrix at one q-point with its ground state (20 atoms, 2 k-points, 1,789 empty bands, 150 eV screening cutoff): 1.7 min on 16 vCPUs (Intel Xeon).", "Our DFT code, DD-RSH-CAM single point (20 atoms, 24 k-points): 98 s on 32 vCPUs (AMD EPYC).", "Our DFT code, r²SCAN single point (20 atoms, 24 k-points): 15 s on 4 vCPUs (AMD EPYC).", "Our DFT code, HSE06 single point (20 atoms, 24 k-points): 79 s on 32 vCPUs (AMD EPYC).", "Our DFT code, r²SCAN single point with band energies (20 atoms, 54 k-points, bands at 4 k-points): 31 s on 4 vCPUs (AMD EPYC).", "Our DFT code, r²SCAN DFPT Γ-point phonons, permittivity and Born charges with their ground state (20 atoms, 36 k-points, further k-points of its own for the field's response): 11 s on one H100 GPU.", "pydefect, finite-size charge corrections, 20 runs: 2 to 3 s each on 4 vCPUs (AMD EPYC), summing to 42 s.", "Its runs, timed or not, include those on the perfect crystal, and the semilocal search for the defect's structures."]}}